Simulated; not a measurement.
{"material": "amorphous Nb₀.₉B₀.₁O₁.₇₅N₀.₄₄ on GaN", "family": "amorphous insulators on GaN and silicon carbide", "design": {"channel": "GaN", "host": "Nb", "guest": "B", "share": 0.1, "nitrogen": 0.2}, "what": "band alignment of amorphous Nb₀.₉B₀.₁O₁.₇₅N₀.₄₄ on GaN(0001)", "method": "The line-up is the mean of 10 stacks in r²SCAN, and the insulator's edges are the median of 6 vibrating cells in dielectric-dependent PBE0. All were quenched with the learned potential PET-MAD. The channel's edges are HSE06's, with spin–orbit coupling. The code is our DFT code, but for the channel's lattice and spin–orbit shift and the permittivity, which are VASP's. The interfaces are abrupt, with no interlayer. A stack has a gap if r²SCAN gives it over 0.3 eV at its one k-point. The others are averaged in, and the barriers are unsound if they are the majority. The optical permittivity is from r²SCAN in VASP.", "check_against_measurements": {"summary": "Barriers for holes were compared with 18 photoemission values from three groups, mostly of simple oxides on GaN. A change of insulator within one group's values was 0.63 eV off, against 1.03 eV for predicting no change, but among the metal oxides alone it was hardly better than predicting no change. Barriers for electrons failed the same check (1.6 eV off, no better than no change), and oxynitrides, the interface's own dipole and the other properties are unchecked.", "properties": {"barrier for holes": {"bar": "missed, with an error in a change of 0.63 eV, where 0.5 was allowed and predicting no change gives 1.03", "least_change_taken_as_resolved": "0.65 eV"}}, "failed": {"barrier for electrons": "an error in a change of 1.63 eV, against a bar of 0.50 and 1.60 for predicting no change"}}, "known_limit": "Against 12 measured cases on GaN and SiC, ten of this method's conduction edges were within about 0.8 eV, as often high as low. MgO's was about 3 eV too low, and that of an oxide of Al and Ti 1.5 eV too high. So a change in the barrier for electrons between insulators was no better than predicting none.", "caveats": ["By our own rule, a cell is partly crystallised if its cations' strongest Bragg peak is over half a perfect crystal's. Glassy ones have 0.15 to 0.4 of it, and some lie between.", "The hybrid's gaps of these glasses can miss those of real films by about 2 eV either way. Silica's is 9.9 eV against a measured 8.9 (Afanas'ev and Stesmans, 2000), and MgO's barriers on GaN are 2.3 eV for holes and 0.1 for electrons, against a measured 1.2 and 2.8 (Supardan and colleagues, 2019)."], "percent_of_stacks_with_a_gap": 80.0, "channel_gap_ev": 3.154, "values": {"electron_barrier_ev": 0.634, "hole_barrier_ev": 0.201, "insulator_gap_ev": 3.988}, "standard_errors_of_sampling": {"electron_barrier_ev": 0.065, "hole_barrier_ev": 0.07, "insulator_gap_ev": 0.073}, "partly_crystallised_but_counted_with_the_rest": {"stacks": "0 of 10", "cells_of_the_glass": "0 of 6"}, "definitions": "The barrier for holes is the channel's valence edge less the insulator's, and that for electrons is the insulator's conduction edge less the channel's. By our own rule, the glass's valence edge passes over one filled level for every 20 anions, which in oxides usually puts it 0.2 to 0.7 eV under the highest, and with nitrogen can put it further. Its conduction edge passes over up to as many empty levels that are spread over fewer than ten atoms.", "run_times": ["r²SCAN and HSE06 on the channel's crystal in our DFT code (4 atoms): 11 s on 16 vCPUs (Intel Xeon).", "melt, quench and vibrations of the glass with PET-MAD, 6 runs (102 atoms): 1,749 to 2,222 s each on 4 vCPUs (AMD EPYC).", "r²SCAN relaxation of the glass in our DFT code, 6 runs (102 atoms): 201 to 1,009 s each on 16 vCPUs (Intel Xeon).", "levels of the glass in our DFT code, once with HSE06 and twice with dielectric-dependent PBE0, 6 runs (102 atoms): 433 to 757 s each on 16 vCPUs (Intel Xeon).", "melt and quench of the insulator on the channel with PET-MAD, 10 runs (285 atoms): 523 to 1,616 s each on 16 vCPUs (AMD EPYC, Intel Xeon).", "r²SCAN relaxation of the stack in our DFT code, 10 runs (375 atoms): 685 to 2,504 s each on 16 vCPUs (Intel Xeon)."]}